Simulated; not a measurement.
{"formula": "C15H13AgN8O3", "space_group": "P-1", "property": "electric field gradients and quadrupole couplings", "method": {"name": "r²SCAN+rVV10", "program": "dft", "known_error": "In our tests on 74 crystals, 83 quadrupole couplings of various elements lay typically 10% from the measured ones, and within 25% four times in five, though small ones can be far off."}, "notes": ["The gradients are for atoms at rest. Vzz is the tensor's principal value of largest size. A coupling is the size of eQVzz/h, for the isotope's tabulated quadrupole moment Q (Stone, IAEA, INDC(NDS)-0833, 2021). A site's number counts its element's sites in the structure's order.", "Our tests had no ²H, and no ¹⁴N in a molecule. Where water or a CH₃, NH₃ or NH₄ group turns, a measured coupling is an average, and can be far smaller.", "The remaining notes are on the crystal's structure and ground state.", "r²SCAN+rVV10 puts Cu's and Ag's filled d levels too high, so such a compound's gap is typically 0.6 to 1.1 eV too narrow, and can close."], "caution": "Some of these results are doubtful; see the notes after them.", "structure": {"cell": {"a": 8.977, "b": 9.051, "c": 11.795, "alpha": 90.5, "beta": 107.34, "gamma": 114.48}, "sites": [["Ag", "2i", 0.1291, 0.4117, 0.1634], ["C", "2i", 0.1221, 0.6365, 0.6725], ["C", "2i", 0.1653, 0.7915, 0.1061], ["C", "2i", 0.1624, 0.2631, 0.6283], ["C", "2i", 0.1686, 0.8036, 0.6683], ["C", "2i", 0.1909, 0.5529, 0.6187], ["C", "2i", 0.2293, 0.1821, 0.9015], ["C", "2i", 0.284, 0.8803, 0.6083], ["C", "2i", 0.2975, 0.8779, 0.2193], ["C", "2i", 0.3052, 0.1875, 0.023], ["C", "2i", 0.3103, 0.6302, 0.5598], ["C", "2i", 0.3433, 0.2645, 0.8403], ["C", "2i", 0.3538, 0.7951, 0.5557], ["C", "2i", 0.401, 0.6493, 0.9801], ["C", "2i", 0.4766, 0.6526, 0.1028], ["C", "2i", 0.4864, 0.2698, 0.0811], ["O", "2i", 0.127, 0.1424, 0.2283], ["O", "2i", 0.2038, 0.0745, 0.4054], ["O", "2i", 0.2588, 0.3289, 0.3865], ["N", "2i", 0.0159, 0.5273, 0.7266], ["N", "2i", 0.0156, 0.3855, 0.7098], ["N", "2i", 0.0606, 0.7244, 0.0146], ["N", "2i", 0.1177, 0.3966, 0.6434], ["N", "2i", 0.1981, 0.1828, 0.3409], ["N", "2i", 0.3205, 0.2894, 0.7235], ["N", "2i", 0.4045, 0.582, 0.1878], ["N", "2i", 0.4741, 0.3842, 0.7094], ["H", "2i", 0.0552, 0.149, 0.6313], ["H", "2i", 0.0906, 0.1172, 0.857], ["H", "2i", 0.1182, 0.8686, 0.7124], ["H", "2i", 0.1869, 0.2611, 0.5433], ["H", "2i", 0.2232, 0.1289, 0.076], ["H", "2i", 0.2527, 0.9462, 0.2669], ["H", "2i", 0.2616, 0.5856, 0.9367], ["H", "2i", 0.3238, 0.7895, 0.2742], ["H", "2i", 0.322, 1.009, 0.6002], ["H", "2i", 0.3664, 0.5663, 0.521], ["H", "2i", 0.4156, 0.9619, 0.2033], ["H", "2i", 0.4473, 0.8614, 0.5121], ["H", "2i", 0.4629, 0.7301, 0.8231]], "relaxed_in": "r²SCAN+rVV10", "starting_structure": "a measured one from the Crystallography Open Database"}, "values": {"sites": {"Ag": {"Vzz_1e21_V_per_m2": 11.0, "asymmetry": 0.39}, "C1": {"Vzz_1e21_V_per_m2": -2.15, "asymmetry": 0.33}, "C2": {"Vzz_1e21_V_per_m2": -4.0, "asymmetry": 0.04}, "C3": {"Vzz_1e21_V_per_m2": -4.39, "asymmetry": 0.8}, "C4": {"Vzz_1e21_V_per_m2": 2.63, "asymmetry": 0.31}, "C5": {"Vzz_1e21_V_per_m2": -2.73, "asymmetry": 0.08}, "C6": {"Vzz_1e21_V_per_m2": 2.52, "asymmetry": 0.53}, "C7": {"Vzz_1e21_V_per_m2": 2.94, "asymmetry": 0.1}, "C8": {"Vzz_1e21_V_per_m2": 2.22, "asymmetry": 0.26}, "C9": {"Vzz_1e21_V_per_m2": 3.3, "asymmetry": 0.15}, "C10": {"Vzz_1e21_V_per_m2": 2.71, "asymmetry": 0.57}, "C11": {"Vzz_1e21_V_per_m2": -2.8, "asymmetry": 0.11}, "C12": {"Vzz_1e21_V_per_m2": 3.0, "asymmetry": 0.07}, "C13": {"Vzz_1e21_V_per_m2": 2.72, "asymmetry": 0.31}, "C14": {"Vzz_1e21_V_per_m2": -2.17, "asymmetry": 0.26}, "C15": {"Vzz_1e21_V_per_m2": 2.78, "asymmetry": 0.05}, "O1": {"Vzz_1e21_V_per_m2": 21.6, "asymmetry": 0.75, "isotope": "17O", "quadrupole_coupling_size_MHz": 13.3, "highest_NQR_line_MHz": 3.68}, "O2": {"Vzz_1e21_V_per_m2": 21.6, "asymmetry": 0.87, "isotope": "17O", "quadrupole_coupling_size_MHz": 13.4, "highest_NQR_line_MHz": 3.61}, "O3": {"Vzz_1e21_V_per_m2": 21.0, "asymmetry": 0.91, "isotope": "17O", "quadrupole_coupling_size_MHz": 13.0, "highest_NQR_line_MHz": 3.48}, "N1": {"Vzz_1e21_V_per_m2": -7.23, "asymmetry": 0.49, "Vzz_axis": "at 66° to its shortest bond (to N)", "isotope": "14N", "quadrupole_coupling_size_MHz": 3.57, "highest_NQR_line_MHz": 3.11}, "N2": {"Vzz_1e21_V_per_m2": -9.27, "asymmetry": 0.6, "Vzz_axis": "at 47° to its shortest bond (to N)", "isotope": "14N", "quadrupole_coupling_size_MHz": 4.58, "highest_NQR_line_MHz": 4.12}, "N3": {"Vzz_1e21_V_per_m2": -5.87, "asymmetry": 0.04, "Vzz_axis": "towards a neighbouring C", "isotope": "14N", "quadrupole_coupling_size_MHz": 2.9, "highest_NQR_line_MHz": 2.21}, "N4": {"Vzz_1e21_V_per_m2": -7.08, "asymmetry": 0.4, "Vzz_axis": "at 87° to its shortest bond (to N)", "isotope": "14N", "quadrupole_coupling_size_MHz": 3.5, "highest_NQR_line_MHz": 2.98}, "N5": {"Vzz_1e21_V_per_m2": 0.25, "asymmetry": 0.74, "Vzz_axis": "towards a neighbouring O", "isotope": "14N", "quadrupole_coupling_size_MHz": 0.123, "highest_NQR_line_MHz": 0.116}, "N6": {"Vzz_1e21_V_per_m2": -7.09, "asymmetry": 0.38, "Vzz_axis": "at 86° to its shortest bond (to N)", "isotope": "14N", "quadrupole_coupling_size_MHz": 3.5, "highest_NQR_line_MHz": 2.96}, "N7": {"Vzz_1e21_V_per_m2": -6.92, "asymmetry": 0.52, "Vzz_axis": "at 66° to its shortest bond (to N)", "isotope": "14N", "quadrupole_coupling_size_MHz": 3.42, "highest_NQR_line_MHz": 3.01}, "N8": {"Vzz_1e21_V_per_m2": -9.34, "asymmetry": 0.59, "Vzz_axis": "at 47° to its shortest bond (to N)", "isotope": "14N", "quadrupole_coupling_size_MHz": 4.61, "highest_NQR_line_MHz": 4.14}, "H1": {"Vzz_1e21_V_per_m2": 2.49, "asymmetry": 0.08, "isotope": "2H", "quadrupole_coupling_size_MHz": 0.172, "highest_NQR_line_MHz": 0.133}, "H2": {"Vzz_1e21_V_per_m2": 2.81, "asymmetry": 0.08, "isotope": "2H", "quadrupole_coupling_size_MHz": 0.194, "highest_NQR_line_MHz": 0.15}, "H3": {"Vzz_1e21_V_per_m2": 2.83, "asymmetry": 0.05, "isotope": "2H", "quadrupole_coupling_size_MHz": 0.196, "highest_NQR_line_MHz": 0.15}, "H4": {"Vzz_1e21_V_per_m2": 2.48, "asymmetry": 0.07, "isotope": "2H", "quadrupole_coupling_size_MHz": 0.171, "highest_NQR_line_MHz": 0.132}, "H5": {"Vzz_1e21_V_per_m2": 2.81, "asymmetry": 0.06, "isotope": "2H", "quadrupole_coupling_size_MHz": 0.194, "highest_NQR_line_MHz": 0.149}, "H6": {"Vzz_1e21_V_per_m2": 2.6, "asymmetry": 0.05, "isotope": "2H", "quadrupole_coupling_size_MHz": 0.18, "highest_NQR_line_MHz": 0.137}, "H7": {"Vzz_1e21_V_per_m2": 2.85, "asymmetry": 0.06, "isotope": "2H", "quadrupole_coupling_size_MHz": 0.197, "highest_NQR_line_MHz": 0.151}, "H8": {"Vzz_1e21_V_per_m2": 2.76, "asymmetry": 0.05, "isotope": "2H", "quadrupole_coupling_size_MHz": 0.191, "highest_NQR_line_MHz": 0.146}, "H9": {"Vzz_1e21_V_per_m2": 2.85, "asymmetry": 0.08, "isotope": "2H", "quadrupole_coupling_size_MHz": 0.197, "highest_NQR_line_MHz": 0.152}, "H10": {"Vzz_1e21_V_per_m2": 2.79, "asymmetry": 0.07, "isotope": "2H", "quadrupole_coupling_size_MHz": 0.193, "highest_NQR_line_MHz": 0.148}, "H11": {"Vzz_1e21_V_per_m2": 2.76, "asymmetry": 0.04, "isotope": "2H", "quadrupole_coupling_size_MHz": 0.191, "highest_NQR_line_MHz": 0.145}, "H12": {"Vzz_1e21_V_per_m2": 2.89, "asymmetry": 0.07, "isotope": "2H", "quadrupole_coupling_size_MHz": 0.2, "highest_NQR_line_MHz": 0.153}, "H13": {"Vzz_1e21_V_per_m2": 2.87, "asymmetry": 0.07, "isotope": "2H", "quadrupole_coupling_size_MHz": 0.198, "highest_NQR_line_MHz": 0.152}}}, "ground_state": {"method": "r²SCAN+rVV10", "program": "dft", "energy_above_hull_meV_per_atom": 380, "magnetic_order": "none"}, "notes_on_the_results": {"notes": ["By Löwdin's projections, N1's p orbital along the axis of Vzz holds 1.52 electrons, and the two across it 1.13 each on average; N2's p orbital along the axis of Vzz holds 1.47 electrons, and the two across it 1.05 each on average; N8's p orbital along the axis of Vzz holds 1.46 electrons, and the two across it 1.04 each on average. These counts move charge from anions to cations, so they compare only between sites with like neighbours, and to about 0.03 electron. In our tests such counts followed large changes of a gradient, but not always those of about 10%.", "Where the asymmetry is near 1, Vzz's sign and axis say little."]}, "run_times": {"this_property": ["r²SCAN+rVV10 single point with electric field gradients (80 atoms, 60 k-points): 51 s on 16 vCPUs (AMD EPYC).", "r²SCAN+rVV10 single point (80 atoms, 60 k-points): 97 s on 16 vCPUs (AMD EPYC).", "Together these used 39 vCPU-minutes."]}}